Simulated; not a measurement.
{"formula": "VFeRh4Zn2", "space_group": "P4/mmm", "property": "orbital make-up of the electronic states", "method": {"name": "r²SCAN, with Löwdin's projections of the states", "program": "our DFT code", "known_error": "In our tests on 61 crystals, our DFT code and VASP agreed within 0.05 eV on a centre and 1 point on a share nine times in ten, but another choice of orbitals often changes a share by 10 to 60% of itself, and typically moves a centre by 0.1 eV, or by 0.3 for an early metal's d and 0.7 for a metal's p."}, "notes": ["Our DFT code projects the states on free atoms' orbitals, made orthogonal by Löwdin's method, and our own script averages over energy, so counts and shares are approximate.", "A shell's centre is the mean energy of the middle 80% of its filled states, over all its element's atoms, and its marks are the means around their 10% and 90% points. Its count includes its share of the bonds, so a formally empty shell has one too.", "In our tests against measurement (in arXiv:1505.05245 and arXiv:2007.11150), r²SCAN put the d states of Zn and Cd 1.6 to 3.2 eV too high.", "Energies are from the Fermi level, and states are counted down to −12 eV, or −17 for V 3d and Zn 3d. A shell may have gaps between its marks, so its centre is a mean and needn't be a level. Weight in a distant band can pull a mark far out, and the centre too.", "Densities of states are of both spins, and are converged to about 5%, except beside narrow peaks and in dips. Those at the Fermi level are averaged over about 0.1 eV, so beside a steep edge they take in its tail.", "The rest of the states lies in shells that aren't named, such as most elements' outer s, or in no orbital, as between the atoms. Most metals' empty p shells aren't projected on, so their neighbours' counts and shares take in part of that weight.", "The remaining notes are on the crystal's structure and ground state.", "r²SCAN can give a metal moments that are too large, or that the real one lacks, and can choose the wrong order."], "structure": {"cell": {"a": 4.206, "c": 6.015}, "sites": [["V", "1a", 0, 0, 0], ["Fe", "1d", 0.5, 0.5, 0.5], ["Rh", "4i", 0, 0.5, 0.2483], ["Zn", "1b", 0, 0, 0.5], ["Zn", "1c", 0.5, 0.5, 0]], "relaxed_in": "r²SCAN", "starting_structure": "a calculated one from the Open Quantum Materials Database"}, "values": {"filled_shells": {"V 3d": {"electrons_per_atom": 3.8, "centre_eV": -2.93, "lower_mark_eV": -5.1, "upper_mark_eV": -0.8}, "Fe 3d": {"electrons_per_atom": 6.4, "centre_eV": -4.12, "lower_mark_eV": -5.7, "upper_mark_eV": -1.6}, "Rh 4d": {"electrons_per_atom": 8.5, "centre_eV": -3.12, "lower_mark_eV": -5.5, "upper_mark_eV": -1.4}, "Zn 3d": {"electrons_per_atom": 10.0, "centre_eV": -7.4, "lower_mark_eV": -7.6, "upper_mark_eV": -6.3}}, "states_at_the_fermi_level_per_eV_per_atom": 0.21, "mean_states_per_eV_per_atom_in_ranges_from_the_fermi_level": {"−1.5 to 0 eV": 0.56, "−0.3 to 0 eV": 0.19, "0 to 0.3 eV": 0.54, "0 to 1.5 eV": 1.14}, "shares_at_the_fermi_level_percent": {"Rh 4d": 43, "V 3d": 41, "Fe 3d": 3, "Zn 3d": 1, "the rest": 12}, "states_at_the_fermi_level_per_eV_per_atom_of_its_element": {"V 3d": 0.7, "Fe 3d": 0.055, "Rh 4d": 0.18, "Zn 3d": 0.005}}, "ground_state": {"method": "r²SCAN", "program": "our DFT code", "energy_above_hull_meV_per_atom": 0, "magnetic_order": "ferromagnetic"}, "notes_on_the_results": {"notes": ["Within 1.5 eV of the Fermi level the density of states, per eV and atom and averaged over about 0.1 eV, is highest (1.87) at +0.50 eV. It stays above half of that from +0.28 to +1.28 eV. Within 1.5 eV of the Fermi level it is lowest (0.18) at −0.05 eV."]}, "run_times": {"this_property": ["Our DFT code, r²SCAN single point with density of states (8 atoms, 486 k-points, 2,816-point k-mesh for the density of states, spin-polarised): 34 s on 16 vCPUs (AMD EPYC)."]}}